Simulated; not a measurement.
{"formula": "Sc5Ir6Al", "space_group": "Immm", "property": "plasma frequency and Fermi velocity", "method": {"name": "r²SCAN", "program": "The DFT code and BoltzTraP2 26.3.1", "known_error": "In our tests on 28 metals, its plasma frequencies missed the measured ones by 13% in the median and were mostly too high, most of all in the magnets Fe and FeSn, at 1.7 and 2.6 times the measured."}, "notes": ["BoltzTraP2 interpolated the bands from 3306 irreducible k-points. The sums over the Fermi surface are at 300 K, without spin–orbit coupling. The plasma frequency is Drude's, unscreened. All electrons are taken to have one mean free path λ, which isn't calculated. Correlations that make electrons heavier are left out."], "values": {"plasma_frequency_eV": 2.19, "rms_fermi_velocity_1e5_m_per_s": 5.29, "resistivity_times_mean_free_path_1e-16_ohm_m2": 58.3, "lowest_plasma_frequency_eV": 2.06, "highest_plasma_frequency_eV": 2.26, "resistivity_times_mean_free_path_along_best_axis_1e-16_ohm_m2": 56.8, "resistivity_times_mean_free_path_along_worst_axis_1e-16_ohm_m2": 59.9}, "structure": {"cell": {"a": 4.49, "b": 6.352, "c": 13.474}, "sites": [["Sc", "2a", 0, 0, 0], ["Sc", "4i", 0, 0, 0.3359], ["Sc", "4j", 0.5, 0, 0.1669], ["Ir", "4h", 0, 0.2445, 0.5], ["Ir", "8l", 0, 0.2534, 0.1643], ["Al", "2d", 0.5, 0, 0.5]], "relaxed_in": "r²SCAN", "starting_structure": "a calculated one from the Alexandria database"}, "ground_state": {"method": "r²SCAN", "program": "dft", "energy_above_hull_meV_per_atom": 17, "magnetic_order": "none"}, "notes_on_the_results": {"notes": ["The plasma frequency is 2.26 eV along c, 2.25 along a and 2.06 along b, with a root mean square of 2.19. On their own k-mesh, these sums have 0.11 states per eV and atom at the Fermi level.", "The resistivity times λ is 56.8 × 10⁻¹⁶ Ω m² along c, 58.4 along a and 59.9 along b, with a harmonic mean of 58.3.", "The remaining notes are on the crystal's structure and ground state.", "Spin–orbit coupling takes the ground state's density of states at the Fermi level from 0.10 to 0.08 per eV per atom."]}, "run_times": {"this_property": ["r²SCAN single point with band energies, 13 runs (12 atoms, 240 k-points): from 7 s (bands at 77 k-points) to 31 s (bands at 826 k-points) on 16 vCPUs (AMD EPYC), summing to 4.7 min.", "BoltzTraP2, band interpolation and Boltzmann transport, 4 runs (12 atoms, 8 bands): from 5 s (77 irreducible k-points) to 17 s (1,178 irreducible k-points) on 4 vCPUs (AMD EPYC), summing to 37 s.", "BoltzTraP2, band interpolation and Boltzmann transport (12 atoms, 8 bands, 3,306 irreducible k-points): 35 s on 32 vCPUs (AMD EPYC).", "Together these used 96 vCPU-minutes."]}}